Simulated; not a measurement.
{"series": "The Al adatom on Mo3Al (A15)", "what_changes": "the face", "about": "These values are gathered from the members' own records, and the series may have further members that aren't given here. A pair of members is compared in the methods that have both. The methods disagree on it if two put it in opposite orders, each by more than any stated margin, and it's otherwise too close to tell if one is within that margin. Signs are counted likewise. A percentage is null where the mean size is within the margin. Agreement between methods doesn't show that they're right.", "quantities": [{"quantity": "its migration barrier in the easiest direction, in eV", "methods_and_checks": ["Plane-wave DFT, on the structures of each member's meta-GGA, which began from a learned potential's search. PBEsol and RPBE are single points. A migration barrier is the highest saddle of the lowest route found on which the defect advances without end, over the lowest form that has the same atoms, which needn't lie on that route. The faces are bare and relaxed, and are ideal cuts unless a note says otherwise. A plane's energy here is the mean of an ideal cut's two sides, so a single face of another plane can be lower. This method missed its lab check. The main method differed from 11 measured barriers of a metal's own adatom, on faces of Al, Cu, Ir, Rh and W, by 22% on average (9 too high), and gave no value for 1 more. Our limit for passing is 20%. Vacancies, formation energies and compounds' faces are unchecked."], "members": [{"member": "(100)", "note": "Its cell has 64 sites. Some of its structures, but not all, have moments on the slab's held underside, and their magnetism lowers them by up to 0.05 eV in r²SCAN. So that much of its energies' differences may not be the defect's own. In r²SCAN the Al adatom on (100) forms for under 0.15 eV, so in equilibrium this face wouldn't stay as it was cut.", "r²SCAN": 1.22, "PBEsol": 1.18, "RPBE": 1.04}, {"member": "(110)"}, {"member": "(111)"}, {"member": "(210)"}, {"member": "(211)"}]}]}